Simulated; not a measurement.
{"formula": "Ag2NiCr3Se8", "space_group": "R-3m", "property": "surface energy and work function", "of": {"face": "(1 0 -1 1)", "terminations": ["Cr, with Ag at 0.77 Å beneath it as cut", "Ag, with 3 Se at 0.86 Å beneath it as cut"]}, "method": {"name": "r²SCAN on a slab", "program": "dft", "known_error": "In our r²SCAN tests on four faces of Fe and Ni, work functions were 0.25 to 1.0 eV too low, and Fe's mean surface energy matched measurement; other magnets' are untested."}, "notes": ["The slab was started in the crystal's magnetic order, and no other was tried at the face.", "The surface stress is rough: in our test on one face of a metal, it went from 0.8 to 1.9 N/m with the mesh and the thickness.", "The moments are sizes, for each element's outermost atoms, however deep those lie. Each is within a sphere whose radius is about 0.4 of its atom's shortest bond, so a change in that bond at the face changes the value by that alone.", "The cut breaks 6.1 Cr–Se (2.51 to 2.53 Å) and 4.1 Ag–Se (2.56 Å) bonds per nm², for the two new faces together.", "The slab's two sides differ, so its energy and stress are their means, and any pair of numbers is in the order of the terminations.", "The slab is bare and stoichiometric. A learned potential (PET-OMat) chose its cut and starting positions, from which r²SCAN relaxed it, with its middle held. A reconstruction may have been missed, and no other thickness was tried.", "The remaining notes are on the crystal's structure and ground state.", "Without a U, r²SCAN can turn an insulating sulfide or selenide with moments into a metal, as r²SCAN did GaV₄S₈ in our tests, though most such metals had no gap in HSE06 either.", "r²SCAN can give a metal moments that are too large, or that the real one lacks, and can choose the wrong order."], "caution": "Some of these results are doubtful; see the notes after them.", "values": {"mean_surface_energy_J_per_m2": 0.71, "work_function_eV": [3.69, 5.8], "mean_tensile_surface_stress_averaged_over_directions_N_per_m": 0.3, "outer_atoms_move_out_from_slab_middle_A": [{"Cr": -0.46}, {"Ag": -1.71}], "moment_within_spheres_of_topmost_atoms_μB": [{"Cr": 3.02, "Ni": 0.77}, {"Cr": 2.88, "Ni": 0.32}], "their_moment_within_spheres_in_the_crystal_μB": [{"Cr": 2.86, "Ni": 0.42}, {"Cr": 2.86, "Ni": 0.42}]}, "structure": {"cell": {"a": 7.458, "c": 18.546}, "sites": [["Ag", "6c", 0, 0, 0.3737], ["Ni", "3a", 0, 0, 0], ["Cr", "9d", 0.5, 0, 0.5], ["Se", "6c", 0, 0, 0.2365], ["Se", "18h", 0.1456, 0.8544, 0.0853]], "relaxed_in": "r²SCAN", "starting_structure": "a calculated one, made by putting other elements into a structure from the Materials Project or the Crystallography Open Database and relaxing it with the learned potential PET-OMat", "slab": {"atoms": 28, "thickness_A": 12.2, "surface_cell": {"a": 7.46, "b": 7.53, "gamma": 119.7}}}, "ground_state": {"method": "r²SCAN", "program": "dft", "energy_above_hull_meV_per_atom": 15, "magnetic_order": "ferromagnetic", "kind_of_order_is_decided_in_this_method": false}, "notes_on_the_results": {"notes": ["Relaxing moves Ag atoms by up to 1.8 Å, so the values are of a face that has rearranged, and may no longer end as it was cut.", "Another cut of this face gives 0.73 J/m², as the mean of its two sides.", "Another cut of this face gives 0.68 J/m².", "The remaining notes are on the crystal's structure and ground state.", "The magnetic order is undecided, since the lowest states are too close to rank with confidence."]}, "run_times": {"this_property": ["The learned potential PET-OMat, first guess at the structure, which DFT may not use (14 atoms): 12 s on 4 vCPUs (AMD EPYC).", "The learned potential PET-OMat, screening and relaxations of candidate slabs, 3 runs (at most 96 atoms): from 99 s (1 face) to 5.5 min (13 faces) on 16 vCPUs, summing to 9.2 min.", "r²SCAN relaxation in a fixed cell, 7 runs (spin-polarised, cell with vacuum): from 63 s (28 atoms, 25 k-points, 5 steps) to 10 min (56 atoms, 15 k-points, 10 steps) on 16 vCPUs (AMD EPYC), summing to 29 min.", "r²SCAN single point, 12 runs (spin-polarised): from 73 s (14 atoms, 704 k-points) to 10 min (56 atoms, 40 k-points, cell with vacuum) on 16 vCPUs, summing to 46 min.", "Together these used 22 vCPU-hours.", "These runs were for 7 cuts of its faces together."]}}